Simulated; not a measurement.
{"formula": "Ta2O5", "space_group": "C2/c", "property": "point defect", "of": {"defect": "In on Ta's site"}, "method": {"name": "DD-RSH-CAM supercell at one k-point, with the atoms relaxed from where r²SCAN left them after a search in PBEsol, and corrected for its size, with r²SCAN's changes of energy in a larger supercell of 168 atoms", "program": "VASP 6.6.1, with our DFT code for the band gap and the permittivities, and pydefect 0.10.1 for the correction", "known_error": "This sort of defect wasn't checked systematically, but donors' levels deeper than 0.1 eV were 0.4 eV from measured ones on average, and anion vacancies' 0.2 eV; those tests had no larger supercell and no relaxation in the hybrid. This method failed a later check on impurities of many sorts, though it would have passed without the cases in Ge. It missed 6 of 24 measured levels, and we allowed at most a fifth. With each missed one put at a band edge, it was off by 19% of the gap on average, and a guess of mid-gap by 28%. That leaves out 82 more, which it hadn't settled or hadn't been run for. Of the 17 in hosts other than Ge it missed 3, and was off by 14%, against that guess's 25%."}, "notes": ["Charges from 0 to −2 were calculated, in a supercell of 70 atoms whose images lie 9.7 Å apart. There, at one mean-value k-point, away from Γ, VASP relaxed 28 defect structures with PBEsol, and then, with r²SCAN, the best at each charge that the defect held. A relaxation stops, often at its first step in the second functional, once it is predicted to gain under 4 meV more in the first or 8 meV in the second, and that gain is counted. One that runs out of steps may have up to 50 meV left. The size correction (after Kumagai and Oba) uses a static permittivity of 20 to 47 by axis.", "VASP then relaxed the perfect cell and three of the defect's structures in DD-RSH-CAM, on the same lattice. The perfect cell's atoms moved by up to 0.07 Å, which gained 0.40 eV, and the defect's structures were given the same moves beforehand. The valence-band top is the perfect cell's highest level, moved by r²SCAN's step from its k-point to the true top. The gap of 5.71 eV is DD-RSH-CAM's by our DFT code on r²SCAN's structure, plus the 0.03 eV by which relaxing widened it at the cell's k-point. These values leave out spin–orbit coupling, which narrows the ground state's gap by 0.04 eV. DD-RSH-CAM's share of exact exchange falls from 100% at short range to 20% at long range, which is the inverse of the crystal's electronic permittivity, and is half way between at 0.3 Å. Where a band edge is made of d levels whose shell isn't full, DD-RSH-CAM's gap can be far too wide: by 1 to 3 eV in the monoxides from MnO to NiO (Liu et al., 2020, J. Phys.: Condens. Matter 32, 015502). In our tests it is 0.7 eV too wide in TiO₂, whose shell is empty, and in LiCoO₂, whose cobalt has no moment, it is 6.5 eV where HSE06 gives 4.2.", "This In has no valence electron left to give once the defect's charge is −2, so at 0 the further holes are on the host's atoms. Only the nearest neighbours are listed, so longer bonds may be left out.", "The remaining notes are on the crystal's structure and ground state.", "In a wide-gap oxide of Ti, V, Nb, Ta, Mo or W, the gap in r²SCAN is typically 0 to 15% below the measured edge of absorption, by our tests."], "caution": "Some of these results are doubtful; see the notes after them.", "structure": {"cell": {"a": 12.82, "b": 4.867, "c": 5.534, "beta": 103.83}, "sites": [["Ta", "8f", 0.1403, 0.2463, 0.2653], ["O", "4e", 0, 0.1032, 0.25], ["O", "8f", 0.1103, 0.4452, 0.975], ["O", "8f", 0.2049, 0.0707, 0.6276]], "relaxed_in": "r²SCAN", "starting_structure": "a calculated one from the Open Quantum Materials Database"}, "values": {"host_band_gap_eV": 5.71, "stable_charges": [0, -1, -2], "further_charges_may_be_stable": true, "transition_levels": [{"charges": "0/-1", "above_valence_band_eV": 1.3, "below_conduction_band_eV": 4.41}, {"charges": "-1/-2", "above_valence_band_eV": 2.24, "below_conduction_band_eV": 3.47}], "capture_of_a_carrier": {"charge_before": -1, "captures": "electron", "zero_phonon_line_eV": 3.47, "relaxation_energy_eV": 1.83, "mean_phonon_energy_meV": 50, "huang_rhys_factor": 36.4, "classical_barrier_to_nonradiative_capture_eV": 0.36, "emission_peak_if_radiative_eV": 1.63, "emission_width_at_300_K_eV": 0.83}}, "ground_state": {"method": "r²SCAN", "program": "our DFT code", "energy_above_hull_meV_per_atom": 0, "magnetic_order": "none"}, "notes_on_the_results": {"notes": ["With r²SCAN, VASP also relaxed the states that are stable or nearly so in a larger supercell, of 168 atoms whose images lie 12.8 Å apart, and corrected them likewise. That changed their energies by +0.03 eV at 0, +0.02 eV at −1 and +0.09 eV at −2. DD-RSH-CAM wasn't run in that cell, and its energies at those charges are given the same changes.", "As the Fermi level rises through the gap, the defect's charge goes from 0 to −1, then −2. (0/−1) lies 1.30 eV above the valence-band top and 4.41 eV below the conduction-band bottom. (−1/−2) lies 2.24 eV above the valence-band top and 3.47 eV below the conduction-band bottom. No positive state was found to be stable in the gap.", "Counting from the valence-band top, the study from r²SCAN's energies, in HSE06's gap of 4.7 eV, has (0/−1) unsettled at 0.59 eV; (−1/−2) at 1.27 eV. That puts (−1/−2) 3.43 eV below HSE06's conduction-band bottom. That study's energy at a charge of −1 isn't plain r²SCAN's, whose self-interaction tends to spread a carrier. The trapped hole's energy is taken from its orbital, as calculated in the same structure without that carrier.", "At a charge of −2, it has 6 O at 2.04 to 2.24 Å, where Ta had 6 O at 1.82 to 2.15 Å. At a charge of −1, with one unpaired electron and 82% of the atoms' spin on one O, it has 6 O at 2.06 to 2.23 Å, where Ta had 6 O at 1.82 to 2.15 Å. At a charge of 0, it has 6 O at 2.00 to 2.34 Å, where Ta had 6 O at 1.82 to 2.15 Å, and lies 0.3 Å off the site, and one O atom has moved 0.8 Å off its site, and two O have formed a bond of 1.46 Å.", "The defect's own relaxation in DD-RSH-CAM gained 0.05 eV at 0, 0.04 eV at −1 and 0.02 eV at −2. With self-interaction taken out, the study in r²SCAN traps a hole 1.27 eV from the valence-band top, at a charge of −1. Methods can differ by half an eV or more on such a carrier, even on one structure.", "At a charge of −1 the defect can capture an electron from the conduction-band bottom, which frees 3.47 eV. The atoms then move, by 3.7 amu^½ Å in mass-weighted distance, and give 1.83 eV to phonons, so the emission peaks at 1.63 eV. Of that relaxation, 0.35 eV is the correction for the cell's size, mostly for the ions' polarisation beyond it. The motion and its forces are only those within the cell. By the forces that set off that motion, the phonons' mean energy is 50 meV, and so the Huang–Rhys factor is 36. That makes the band 0.71 eV wide at half its height in the cold, and 0.83 eV at 300 K. The two states' parabolas cross 0.36 eV up, which is the classical barrier to capture without light. Any error in DD-RSH-CAM's gap passes into these energies. Stiff modes rule the phonons' mean energy, so the Huang–Rhys factor is a lower bound. This hybrid's light wasn't checked against measurement.", "No run was made at a positive charge, since the search stops where PBEsol shows no level of the defect's own for more holes, so such a state isn't ruled out.", "The functionals r²SCAN, HSE06 and DD-RSH-CAM agree that this defect can turn negative (an acceptor level), and that it is stable at a charge of 0, −1 and −2. A level counts here however deep it is, and needn't dope the crystal. Further charges may be stable in each. Of the levels that can be compared, (−1/−2) differs most: r²SCAN, HSE06 and DD-RSH-CAM put it 27%, 27% and 39% of the way up their gaps, and differ by 12% of the gap. Levels that aren't settled in r²SCAN are left out of this comparison, and the functionals may differ more on those. These results aren't independent: each hybrid starts from r²SCAN's structures and spins and tries no other charge, and r²SCAN takes HSE06's band edges.", "Across a series of dopants on Ta's site in this crystal, r²SCAN, HSE06 and DD-RSH-CAM mostly agree on the trend of the levels that all three give as values. Among 12 dopants, 37 pairs of those levels have the same charges and lie at least 5% of the gap apart in some functional, and all three put 31 of these pairs in the same order. That leaves out any level that one of them doesn't settle, on which they may agree less. On whether a dopant can turn positive, negative, both or neither anywhere in the gap, they agree for 11 of the 12 whose stable charges all three give."]}, "run_times": {"this_property": ["Our DFT code, r²SCAN DFPT permittivity and Born charges with their ground state (14 atoms, 60 k-points, further k-points of its own for the field's response): 9 s on 16 vCPUs (Intel Xeon).", "Our DFT code, RPA@r²SCAN dielectric matrix at one q-point with its ground state (14 atoms, 6 k-points, 699 empty bands, 150 eV screening cutoff): 12 s on 16 vCPUs (AMD EPYC).", "Our DFT code, DD-RSH-CAM single point (14 atoms, 36 k-points): 28 s on 16 vCPUs (AMD EPYC).", "Our DFT code, DD-RSH-CAM's screened stand-in single point with band energies (14 atoms, 36 k-points, bands at 7 k-points): 66 s on 16 vCPUs (AMD EPYC).", "Our DFT code, r²SCAN single point (14 atoms, 60 k-points): 4 s on 4 vCPUs (AMD EPYC).", "Our DFT code, HSE06 single point with band energies (14 atoms, 36 k-points, bands at 7 k-points): 61 s on 16 vCPUs (AMD EPYC).", "Our DFT code, r²SCAN single point with band energies (14 atoms, 120 k-points, bands at 4 k-points): 8 s on 4 vCPUs (AMD EPYC).", "Our DFT code, r²SCAN DFPT Γ-point phonons, permittivity and Born charges with their ground state (14 atoms, 60 k-points, further k-points of its own for the field's response): 23 s on 16 vCPUs (AMD EPYC).", "pydefect, finite-size charge corrections, 21 runs: 2 to 3 s each on 4 vCPUs (Intel Xeon), summing to 51 s.", "Its runs, timed or not, include those on the perfect crystal, and the semilocal search for the defect's structures."]}}